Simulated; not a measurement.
{"formula": "Sr2GaRuO6", "space_group": "C2/m", "property": "magnetic ordering temperature, exchange couplings and magnons", "method": {"name": "r²SCAN linear response, with a classical Monte Carlo", "program": "The DFT code and UppASD 6.0.2", "known_error": "On insulators it came within a fifth of the measured ordering temperature for 10 of 16 in our first test, but within a quarter for only 3 of 11 in a second, where it gave 0.5 to 5 times the measured one."}, "notes": ["These values belong to the calculated collinear order, which may well not be the real one, and another order would have others.", "The spins are turned slightly, with all the electrons free to relax, and the energy is mapped on E = −Σ J e·e over pairs of unit vectors, so a positive J favours parallel spins.", "The response is on a k-mesh of 108 points, with 212 empty bands and a smearing of 0.05 eV.", "The model leaves out anisotropy, which can hold a collinear order against a small gain.", "The Curie–Weiss temperature is much rougher than an ordering temperature, and can have the wrong sign where couplings compete.", "A coupling's neighbours are the number of such pairs that an atom of its first site has, on average.", "With the same couplings, quantum spins S would have mean-field and Curie–Weiss temperatures (S + 1)/S times as large as these classical ones.", "An element's sites are numbered as they come in the structure.", "The remaining notes are on the crystal's structure and ground state.", "r²SCAN can choose the wrong magnetic order, or give one to a crystal that really has none."], "caution": "Some of these results are doubtful; see the notes after them.", "values": {"neel_temperature_K": null, "mean_field_temperature_K": null, "curie_weiss_temperature_K": -232, "model_keeps_the_order": false, "magnon_bandwidth_meV": null, "mean_spins_with_what_they_induce_μB": {"Ru": 2.89}, "chief_couplings": [{"pair": "Ru–Ru", "distance_Å": 5.51, "neighbours": 10, "spins": "60% opposed", "J_meV": {"from": -6.19, "to": -4.02}}, {"pair": "Ru–Ru", "distance_Å": 5.55, "neighbours": 2, "spins": "opposed", "J_meV": -4.54}, {"pair": "Ru–Ru", "distance_Å": 7.82, "neighbours": 4, "spins": "parallel", "J_meV": 0.44}]}, "structure": {"cell": {"a": 9.542, "b": 5.508, "c": 5.549, "beta": 125.51}, "sites": [["Sr", "4i", 0.2501, 0, 0.7487], ["Ga", "2a", 0, 0, 0], ["Ru", "2d", 0, 0.5, 0.5], ["O", "4i", 0.251, 0, 0.2065], ["O", "8j", 0.0231, 0.2513, 0.2749]], "relaxed_in": "r²SCAN", "starting_structure": "a calculated one, made by putting other elements into a structure from the Materials Project or the Crystallography Open Database and relaxing it with the learned potential PET-OMat"}, "ground_state": {"method": "r²SCAN", "program": "dft", "energy_above_hull_meV_per_atom": 0, "magnetic_order": "antiferromagnetic"}, "notes_on_the_results": {"notes": ["In this calculation it is an insulator. The moments on O1 (0.12 μB) and O2 (0.13 μB) count as induced, and not as spins.", "All of one atom's couplings add up to: Ru +18.0 meV. In such a sum each counts as positive where it favours this order. The model fades them out between 7 and 14 Å, and each sum is of the faded ones, though the chief couplings are given whole. Pairs that the crystal's symmetry relates have different couplings in this order, which no Heisenberg model on a rigid lattice would give. The couplings are therefore averaged, and then add up to: Ru +24.1 meV. In the model, parallel spins lie 42 meV per spin above this order, with the structure held.", "In the model this order is stable against every small turn, so no spiral, canting or other order lies lower. That is for the averaged couplings. With those that were calculated, a small turn lowers this order's energy markedly, so a canted state or another order may lie lower.", "In a classical Monte Carlo (UppASD) it orders at 44 K, against 93 K in mean field. Couplings that oppose this order cancel 46% of those that favour it. The Monte Carlo's figure is sensitive to errors in that share.", "Magnons, by UppASD's linear spin-wave theory without anisotropy: their band is 30 meV wide, and long waves travel at 18 km/s in the fastest direction and 4.6 in the slowest.", "Since the couplings that were calculated leave this order far from stable, neither its ordering temperatures nor its magnons count as values.", "In our tests this response put near neighbours' couplings up to about 4 meV too far in favour of the order that it started from. With couplings as weak as these, that can decide whether the order is stable, and raise its temperature and its magnons' energies and speeds.", "The remaining notes are on the crystal's structure and ground state.", "Without a U, the gap in r²SCAN of a compound with moments on an open d shell can be several times too narrow.", "The ground state leaves out spin–orbit coupling, which is strong on Ru, and can change or remove the moments, and with them the order and any gap."]}, "run_times": {"this_property": ["r²SCAN single point (20 atoms, 64 k-points, spin-polarised, light settings): 9 s on 16 vCPUs (AMD EPYC).", "r²SCAN single point with exchange couplings (20 atoms, 108 k-points, spin-polarised): 7.5 min on 16 vCPUs (AMD EPYC).", "UppASD, classical Heisenberg Monte Carlo temperature scan with the model's ground state and spin waves (2 spins and 86 couplings per cell, supercells of some thousands of spins): 50 s on 16 vCPUs (AMD EPYC).", "Together these used 2.3 vCPU-hours."]}}